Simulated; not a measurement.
{"formula": "HfVSi", "space_group": "P4/nmm", "property": "electron–phonon coupling and superconductivity", "method": {"name": "Harmonic phonons and their coupling to the electrons by linear response in r²SCAN, without spin–orbit coupling, and then the isotropic Eliashberg equations, with an assumed μ* of 0.13, the conventional value (arXiv:cond-mat/9604124), which we take at the phonons' root mean square energy", "program": "dft", "known_error": "In our tests on 39 superconductors it gave 0.3 to 5.5 times the measured transition temperature, and typically 1.3 times, on 20 its λ was typically 1.5 times the value inferred from experiment, and a few metals that hardly superconduct, or don't, got transitions of up to 12 K."}, "notes": ["The mesh of phonons stands for a supercell 13 Å wide. The electrons' smearing of 0.4 eV, with which the phonons were calculated, can hide a weak charge-density wave. For the sums over the Fermi surface, the phonons and their coupling were interpolated onto a much denser mesh.", "A transition temperature of zero means that none was found down to 0.1 K."], "caution": "The crystal's structure or ground state is in some doubt; see the notes after the results.", "structure": {"origin_choice": 2, "cell": {"a": 3.645, "c": 7.151}, "sites": [["Hf", "2c", 0.25, 0.25, 0.3607], ["V", "2a", 0.75, 0.25, 0], ["Si", "2c", 0.25, 0.25, 0.753]], "relaxed_in": "r²SCAN", "starting_structure": "a calculated one from the Materials Project"}, "values": {"electron_phonon_coupling_lambda": 0.19, "lambda_by_the_element_that_moves": {"Hf": 0.06, "V": 0.1, "Si": 0.04}, "three_lowest_branches_share_of_lambda_percent": 20, "most_strongly_coupled_share_of_the_zone_that_gives_half_of_lambda_percent": 34, "superconducting_temperature_K": 0.0, "superconducting_temperature_at_other_mu_star_K": {"0.10": 0, "0.16": 0}, "superconducting_temperature_anisotropic_K": 0.0, "sommerfeld_coefficient_with_phonon_enhancement_mJ_per_K2_per_mol_of_formula_units": 3.1, "states_of_both_spins_at_fermi_level_per_eV_per_atom": 0.37, "plasma_energy_eV": 3.9, "root_mean_square_fermi_speed_1e6_m_per_s": 0.49, "coupling_weighted_logarithmic_mean_phonon_energy_meV": 24, "coupling_weighted_root_mean_square_phonon_energy_meV": 30, "lambda_times_mean_square_phonon_energy_meV2": 180, "phonon_energy_below_which_half_of_lambda_lies_meV": 28, "highest_phonon_energy_meV": 49}, "ground_state": {"method": "r²SCAN", "program": "dft", "energy_above_hull_meV_per_atom": 0, "magnetic_order": "none"}, "notes_on_the_results": {"notes": ["With an eighth of the points on the mesh for the Fermi surface, λ comes out 5% higher. The full mesh's density of states is within 3% of the converged one. The phonons' own mesh wasn't refined. At q = (0, 0, 0.5), q = (0.5, 0, 0), q = (0.5, 0, 0.5) and q = (0.5, 0.5, 0) in the reciprocal axes of the cell that is given, where a distortion would double the primitive cell, the phonons are merely interpolated, so an instability there could be missed.", "The remaining notes are on the crystal's structure and ground state.", "Learned potentials relaxed some other structures of this formula and put them higher, and DFT didn't calculate them, so one may still be lower."]}, "run_times": {"this_property": ["r²SCAN single point, 2 runs (6 atoms): 8 s (100 k-points) and 20 s (968 k-points) on 4 vCPUs (AMD EPYC).", "r²SCAN relaxation (6 atoms, 384 k-points, 2 steps): 16 s on 4 vCPUs (AMD EPYC).", "r²SCAN DFPT electron–phonon coupling with its ground state, Boltzmann resistivity and Eliashberg equations (6 atoms, 486 k-points, 18-point q-mesh, 9,216-point fine k- and q-mesh): 23 min on 60 vCPUs (Intel Xeon).", "Together these used 23 vCPU-hours."]}}